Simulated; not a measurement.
{"formula": "Zr2PtN", "space_group": "Cmcm", "property": "orbital make-up of the electronic states", "method": {"name": "r²SCAN, with Löwdin's projections of the states", "program": "our DFT code", "known_error": "In our tests on 61 crystals, our DFT code and VASP agreed within 0.05 eV on a centre and 1 point on a share nine times in ten, but another choice of orbitals often changes a share by 10 to 60% of itself, and typically moves a centre by 0.1 eV, or by 0.3 for an early metal's d and 0.7 for a metal's p."}, "notes": ["Our DFT code projects the states on free atoms' orbitals, made orthogonal by Löwdin's method, and our own script averages over energy, so counts and shares are approximate.", "A shell's centre is the mean energy of the middle 80% of its filled states, over all its element's atoms, and its marks are the means around their 10% and 90% points. Its count includes its share of the bonds, so a formally empty shell has one too.", "What a shell has below the lowest energy that is counted, as in the 2s bands of N, O and F, is left out, so its count can be short.", "Energies are from the Fermi level, and states are counted down to −12 eV. A shell may have gaps between its marks, so its centre is a mean and needn't be a level. Weight in a distant band can pull a mark far out, and the centre too.", "Densities of states are of both spins, and are converged to about 5%, except beside narrow peaks and in dips. Those at the Fermi level are averaged over about 0.1 eV, so beside a steep edge they take in its tail.", "The rest of the states lies in shells that aren't named, such as most elements' outer s, or in no orbital, as between the atoms. Most metals' empty p shells aren't projected on, so their neighbours' counts and shares take in part of that weight.", "These states are calculated without spin–orbit coupling, which would split Pt 5d."], "values": {"filled_shells": {"Zr 4d": {"electrons_per_atom": 2.7, "centre_eV": -2.89, "lower_mark_eV": -5.8, "upper_mark_eV": -0.3}, "Pt 5d": {"electrons_per_atom": 8.9, "centre_eV": -3.45, "lower_mark_eV": -5.1, "upper_mark_eV": -1.8}, "N 2p": {"electrons_per_atom": 4.1, "centre_eV": -4.92, "lower_mark_eV": -6.1, "upper_mark_eV": -3.3}}, "states_at_the_fermi_level_per_eV_per_atom": 0.7, "mean_states_per_eV_per_atom_in_ranges_from_the_fermi_level": {"−1.5 to 0 eV": 0.54, "−0.3 to 0 eV": 0.73, "0 to 0.3 eV": 0.54, "0 to 1.5 eV": 0.42}, "shares_at_the_fermi_level_percent": {"Zr 4d": 63, "Pt 5d": 13, "N 2p": 4, "the rest": 19}, "states_at_the_fermi_level_per_eV_per_atom_of_its_element": {"Zr 4d": 0.89, "Pt 5d": 0.36, "N 2p": 0.13}}, "structure": {"cell": {"a": 3.219, "b": 16.865, "c": 4.557}, "sites": [["Zr", "4c", 0, 0.0996, 0.25], ["Zr", "4c", 0, 0.2901, 0.25], ["Pt", "4c", 0, 0.4537, 0.25], ["N", "4c", 0, 0.6975, 0.25]], "relaxed_in": "r²SCAN", "starting_structure": "a calculated one from the Alexandria database"}, "ground_state": {"method": "r²SCAN", "program": "our DFT code", "energy_above_hull_meV_per_atom": 115, "magnetic_order": "none"}, "notes_on_the_results": {"notes": ["Within 1.5 eV of the Fermi level the density of states, per eV and atom and averaged over about 0.1 eV, is highest (0.80) at −0.10 eV. It stays above half of that from −1.18 to +0.38 eV. Within 1.5 eV of the Fermi level it is lowest (0.22) at +0.65 eV."]}, "run_times": {"this_property": ["Our DFT code, r²SCAN single point with density of states (8 atoms, 968 k-points, 6,615-point k-mesh for the density of states): 57 s on 16 vCPUs (Intel Xeon)."]}}